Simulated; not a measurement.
{"formula": "Cs2LiVS4", "space_group": "Fddd", "property": "relaxed structure and formation energy", "method": {"name": "r²SCAN+rVV10", "program": "dft"}, "notes": ["A learned potential took the relaxation's first steps, and DFT finished it. No distortion of lower symmetry was looked for, except any that an order of spins or orbitals brings, so the crystal may be unstable against one.", "The hull is built from a list of measured and predicted phases of these elements, in the same method. Most of those were relaxed by a learned potential and then loosely by DFT, which in a few left the potential's cell as it was.", "In our tests the cohesive energies of 22 transition metals missed by 0.4 eV per atom on average, and a compound carries its elements' errors in proportion.", "A crystal with this formula and space group has been made, but this one began from another, predicted structure, and needn't have the same arrangement of atoms.", "The formation energy is relative to bcc Cs, bcc Li, bcc V and orthorhombic S₈.", "The gap in r²SCAN+rVV10 is typically 20 to 30% too narrow, by our tests."], "values": {"formation_energy_eV_per_atom": -1.401, "energy_above_hull_meV_per_atom": 19, "cohesive_energy_eV_per_atom": 3.95, "band_gap_eV": 1.77, "gap_is_direct": true, "least_direct_gap_eV": 1.77, "density_g_per_cm3": 3.18, "volume_Å3_per_atom": 29.5, "magnetic_order": "none", "dimensions_of_bonding": 3, "is_polar": false, "nearest_neighbours_Å": {"V–S": 2.15, "Li–S": 2.37, "Cs–S": 3.51}, "neighbours": {"Cs": "8 S at 3.51 to 3.78 Å", "Li": "4 S at 2.37 Å [LiS₄ tetrahedron, angles 94 to 118°]", "V": "4 S at 2.15 Å [VS₄ tetrahedron]", "S": "1 V at 2.15 Å, 1 Li at 2.37 Å and 4 Cs at 3.51 to 3.78 Å"}, "shortest_distances_of_other_pairs_Å": {"Li–V": 2.88}, "lowest_mixture_of_other_formulas": [{"formula": "Cs3VS4", "space_group": "Pnma", "share_of_atoms": 0.667, "formation_energy_eV_per_atom": -1.453, "structure_is_from": "the Materials Project"}, {"formula": "Li2S", "space_group": "Fm-3m", "share_of_atoms": 0.15, "formation_energy_eV_per_atom": -1.511, "structure_is_from": "the Materials Project"}, {"formula": "LiVS2", "space_group": "P-3m1", "share_of_atoms": 0.1, "formation_energy_eV_per_atom": -1.38, "structure_is_from": "the Materials Project"}, {"formula": "VS4", "space_group": "C2/c", "share_of_atoms": 0.083, "formation_energy_eV_per_atom": -0.661, "structure_is_from": "the Materials Project"}], "energy_above_that_mixture_meV_per_atom": -13}, "measured": ["Measured: volume 29.98 Å³/atom (diffraction)."], "structure": {"origin_choice": 2, "cell": {"a": 5.76, "b": 13.563, "c": 24.167}, "sites": [["Cs", "16g", 0.125, 0.125, 0.3005], ["Li", "8a", 0.125, 0.125, 0.125], ["V", "8b", 0.125, 0.125, 0.625], ["S", "32h", 0.0949, 0.2836, 0.8247]], "relaxed_in": "r²SCAN+rVV10", "before_relaxation": {"source": "a calculated one from the Alexandria database", "space_group": "Fddd", "origin_choice": 2, "cell": {"a": 5.817, "b": 14.037, "c": 24.956}, "sites": [["Cs", "16g", 0.125, 0.125, 0.3012], ["Li", "8a", 0.125, 0.125, 0.125], ["V", "8b", 0.125, 0.125, 0.625], ["S", "32h", 0.0934, 0.2858, 0.8258]]}}, "notes_on_the_results": {"notes": ["Through its 4 S, Li shares edges with 2 V. Through its 4 S, V shares edges with 2 Li. That count leaves out Cs.", "The crystal lies 19 meV per atom above another structure of this formula, a measured one (COD 1535637) in space group Fddd too but with its atoms arranged differently. That structure has a formation energy of −1.420 eV per atom and 29.8 Å³ per atom, and is listed with 16 atoms in its primitive cell. On its own mesh of k-points, that structure's gap is 1.8 eV in r²SCAN+rVV10.", "No moments survive from a start with parallel spins.", "The band gap is direct, at Γ."], "on_the_method": {"known_error": "On compounds with a large volume per atom in our tests, it missed measured formation enthalpies by 0.06 eV per atom and volumes by 1.7% on average. Its competing phases and elements may have used any of our builds. Put on one zero, their energies agreed within 0.13 meV per atom in nine of ten, but about one magnetic run in fifty ended in another state."}}, "run_times": {"relaxation_and_ground_state": ["The learned potential PET-OMat, first guess at the structure, which DFT may not use (16 atoms): 8 s on 4 vCPUs (AMD EPYC).", "r²SCAN+rVV10 single point, 2 runs (16 atoms): 32 s (20 k-points, spin-polarised) and 34 s (80 k-points) on 4 vCPUs (Intel Xeon).", "r²SCAN+rVV10 relaxation (16 atoms, 20 k-points, 7 steps): 17 s on 16 vCPUs (Intel Xeon).", "r²SCAN+rVV10 single point with band energies (16 atoms, 20 k-points, bands at 63 k-points): 8 s on 16 vCPUs (AMD EPYC).", "r²SCAN+rVV10 single point with band energies (16 atoms, 20 k-points, bands at 13 k-points): 38 s on 4 vCPUs (Intel Xeon).", "Together these used 14 vCPU-minutes."]}}